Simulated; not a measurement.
{"material": "amorphous SiO₂/largely crystalline HfO₂ with an oxide layer of 75% V and 25% Nb", "family": "dipole layers between amorphous silica and largely crystalline hafnia", "design": {"dopant": "V", "codopant": "Nb", "share": 25}, "added_cations_1e14_per_cm2": {"Nb": 1.81, "V": 5.44}, "method": "Learned potentials made this structure. NEP89 quenched the two films, and PET-MAD relaxed them, and then, with every mass set to 25 u, melted the middle of the stack at 5000 K, held it at 3200 K for 4.5 ps, cooled it to 1400 K in 9 ps and then to 100 K, and relaxed it. r²SCAN at 500 eV (PAW, Γ point, dipole correction) then relaxed it for up to 12 steps, towards 0.12 eV/Å. Atoms tagged 0 stayed where the potentials put them, and those tagged 2 moved as one body. The undoped stacks' and crystalline oxides' values were calculated beforehand in the DFT code, with the same PAW files. A threshold shift is the vacuum step of a blank, which is the same stack with a layer of HfO₂, less this stack's.", "check_against_measurements": "This method missed its check: for six elements, differences between mean shifts were 0.32 V off, where 0.25 was allowed and predicting no change gives 0.44. That supports a large change's direction, and not its size. The other quantities are unchecked. No measured shift was compared for Nb. No measured shift was compared for V.", "limits": "There is no silicon channel, gate metal or fixed charge, and the layer was put at the interface by hand. The potentials have no explicit long-range electrostatics. PET-MAD's energies favour large dipoles more than r²SCAN's do, so it probably exaggerates differences between layers. The slab's free faces can set its gap. The melt's height is fixed by an assumed volume for each oxide, which the added thickness mostly repeats.", "note": "This is one small glass. Its step scatters from glass to glass by 0.6 to 1.2 V, depending on the layer, so only the mean of many is a prediction. A state's shares are as the DFT code divides it among the atoms, and another division would give other shares.", "zero_of_the_shifts": "The blank only adds HfO₂ to HfO₂, which should shift nothing, yet its vacuum step lies 0.26 ± 0.05 V from that of the stack with no layer, for an unknown cause. So the zero of these shifts is unsure by about that much, and those from the blank were mostly more negative than the measured ones.", "threshold_shift_of_all_cells_V": {"mean": -0.271, "standard_error": 0.072, "cells": 125, "mean_from_the_stack_with_no_layer": -0.012}, "r2SCAN": {"vacuum_step_hafnia_less_silica_eV": -0.859, "slab_gap_eV": 2.141, "highest_filled_state_shares": {"Si": 0.0, "O": 0.94, "Hf": 0.06, "Nb": 0.0, "V": 0.0}, "lowest_empty_state_shares": {"Si": 0.0, "O": 0.26, "Hf": 0.02, "Nb": 0.2, "V": 0.52}, "threshold_shift_V": -0.534, "largest_force_left_eV_per_angstrom": 0.102, "dopants": {"Nb": {"effective_coordination_number": 4.27, "oxygen_bond_angstrom": 1.888, "share_of_its_oxygens_on_Si": 0.11, "share_of_its_oxygens_on_Hf": 0.33}, "V": {"effective_coordination_number": 3.91, "oxygen_bond_angstrom": 1.72, "share_of_its_oxygens_on_Si": 0.08, "share_of_its_oxygens_on_Hf": 0.62}}, "Si_O_Si_bridges": 46, "oxygens_on_one_Si": 4, "O_O_bonds": 0}, "structure_from_the_learned_potentials": {"cell_angstrom": [10.5, 10.5, 30.0], "elements": "Si O O O O O O O O O Si Si O Si O O O O O Si O O Si Si Si O O Si O O O O O Si Si Si Si O O O Si O Si O O Si O Si O O O O O O O Si Si O O Si O Si Si O O Si O O O O O Si Hf Hf O Hf Hf O O O Hf O Hf O O O O O O O O O O O Hf Hf O O O O O O O O O O O Hf O O O Hf O Hf Hf O Hf O O Hf O Hf Hf O O Hf O O Hf O O Hf Hf O Hf O O O Hf O Hf O O Hf O O O Nb V O O O O O V O O O V V O O O O Nb O V O O V O O", "tags": "0100100000001111101000011001101000111101010101101010101100100110000111101112121222122222222111221122211212211212121112121222111221112121111212211111111111111111111111111111", "positions_angstrom": [[1.001, 0.464, 6.352], [0.706, 9.426, 10.318], [0.733, 9.462, 5.725], [10.414, 1.648, 6.01], [2.679, 9.524, 12.158], [9.079, 9.995, 8.689], [3.467, 5.588, 7.564], [7.79, 6.24, 5.364], [2.524, 7.428, 5.739], [0.857, 7.606, 7.677], [3.625, 1.691, 6.816], [9.263, 5.832, 5.947], [7.327, 0.706, 12.63], [4.177, 9.97, 11.803], [6.363, 2.983, 12.224], [9.246, 2.466, 12.301], [6.85, 6.815, 12.11], [1.061, 4.887, 7.914], [0.306, 10.348, 12.857], [0.24, 6.236, 8.307], [2.949, 3.075, 7.302], [9.174, 3.035, 8.044], [0.988, 7.881, 6.074], [9.444, 5.222, 10.535], [2.431, 3.943, 11.345], [4.939, 6.402, 5.416], [7.831, 2.153, 5.986], [10.456, 2.508, 11.192], [10.334, 6.4, 9.844], [4.55, 7.909, 7.496], [4.969, 2.052, 10.143], [6.599, 3.22, 8.044], [0.977, 0.293, 7.958], [2.572, 4.368, 8.177], [7.695, 2.069, 11.862], [0.046, 10.475, 9.255], [0.586, 6.193, 12.533], [7.404, 8.991, 10.539], [10.41, 6.859, 5.354], [5.267, 8.808, 12.17], [3.802, 6.824, 6.531], [7.812, 2.261, 10.223], [9.294, 2.764, 6.42], [8.038, 4.836, 9.814], [5.089, 1.95, 6.148], [6.262, 7.981, 11.14], [2.732, 4.077, 9.753], [7.906, 3.385, 9.021], [10.301, 3.873, 10.343], [3.947, 0.714, 8.049], [1.453, 2.699, 11.793], [9.305, 6.053, 7.571], [10.408, 1.297, 10.159], [6.349, 5.993, 7.526], [1.793, 5.352, 11.841], [4.916, 2.394, 11.742], [7.565, 9.588, 9.02], [6.233, 4.165, 5.589], [0.635, 5.828, 14.113], [6.339, 5.727, 5.919], [6.504, 0.295, 8.794], [4.99, 0.679, 9.264], [1.101, 9.282, 11.894], [2.498, 0.951, 5.904], [7.126, 8.416, 8.001], [6.422, 2.822, 6.457], [9.533, 4.225, 5.694], [9.578, 5.693, 12.085], [5.609, 7.258, 9.835], [3.842, 3.564, 12.041], [4.357, 10.029, 10.198], [5.906, 7.376, 8.231], [8.757, 2.984, 20.455], [5.416, 3.185, 20.499], [0.102, 9.604, 15.561], [8.943, 7.034, 24.217], [7.188, 5.486, 18.79], [1.939, 8.289, 22.633], [0.361, 0.346, 17.867], [1.942, 0.314, 22.828], [3.692, 9.701, 23.116], [5.441, 8.289, 22.635], [8.887, 8.113, 20.554], [0.195, 5.885, 24.641], [3.692, 3.078, 24.588], [8.942, 5.562, 22.831], [0.192, 8.324, 24.59], [5.44, 3.038, 22.631], [7.188, 3.077, 24.587], [7.191, 8.327, 24.592], [3.693, 0.638, 24.641], [0.841, 1.694, 15.161], [3.768, 7.053, 20.663], [5.73, 4.08, 18.701], [3.692, 4.45, 23.116], [0.192, 9.699, 23.119], [10.345, 3.957, 16.281], [1.828, 3.079, 18.267], [0.192, 3.076, 24.586], [7.191, 0.637, 24.646], [1.942, 3.039, 22.632], [3.959, 1.841, 20.21], [0.226, 3.721, 20.835], [3.692, 5.887, 24.644], [6.183, 1.589, 15.784], [8.941, 8.289, 22.635], [5.444, 0.313, 22.827], [6.893, 0.068, 14.523], [3.58, 4.204, 20.971], [5.441, 5.564, 22.828], [3.275, 2.05, 15.923], [7.191, 9.7, 23.121], [9.664, 1.179, 20.142], [1.943, 7.034, 24.215], [3.728, 0.085, 19.221], [8.464, 3.813, 18.706], [5.46, 8.348, 16.838], [8.941, 0.313, 22.832], [1.785, 0.911, 19.958], [5.442, 1.785, 24.215], [2.458, 4.628, 15.843], [8.942, 1.785, 24.216], [5.441, 7.035, 24.217], [7.19, 5.888, 24.641], [6.216, 6.81, 17.713], [5.434, 8.137, 20.545], [6.936, 1.982, 19.873], [0.192, 0.637, 24.642], [1.943, 1.786, 24.215], [0.274, 9.364, 20.962], [8.812, 0.751, 14.975], [1.805, 7.613, 20.654], [7.19, 4.45, 23.116], [7.2, 4.312, 21.003], [0.193, 4.45, 23.116], [1.085, 7.256, 16.418], [3.639, 7.304, 17.032], [8.34, 1.189, 17.612], [9.055, 10.009, 17.076], [1.944, 5.564, 22.825], [6.863, 2.405, 17.745], [3.688, 8.328, 24.587], [8.941, 3.039, 22.633], [2.078, 2.984, 20.41], [10.466, 6.841, 20.688], [4.503, 0.951, 12.443], [8.798, 6.062, 17.466], [7.283, 7.075, 13.96], [1.92, 6.217, 15.218], [2.068, 8.886, 18.988], [3.908, 9.634, 20.979], [3.532, 10.153, 17.115], [5.209, 9.127, 18.783], [7.204, 9.304, 21.069], [0.277, 0.107, 19.542], [8.515, 5.848, 14.783], [5.856, 7.222, 15.018], [5.013, 10.0, 15.133], [10.433, 0.386, 14.534], [4.458, 0.872, 16.286], [0.73, 7.773, 12.337], [3.008, 6.963, 14.357], [9.287, 9.089, 18.833], [7.236, 6.902, 20.207], [1.584, 3.076, 16.462], [1.897, 6.334, 18.846], [2.17, 7.549, 17.782], [7.442, 3.999, 16.412], [7.875, 8.776, 13.903], [8.836, 4.916, 16.258], [5.066, 1.309, 17.953], [7.244, 9.37, 16.393]]}, "structure_after_r2SCAN": {"cell_angstrom": [10.5, 10.5, 30.0], "elements": "Si O O O O O O O O O Si Si O Si O O O O O Si O O Si Si Si O O Si O O O O O Si Si Si Si O O O Si O Si O O Si O Si O O O O O O O Si Si O O Si O Si Si O O Si O O O O O Si Hf Hf O Hf Hf O O O Hf O Hf O O O O O O O O O O O Hf Hf O O O O O O O O O O O Hf O O O Hf O Hf Hf O Hf O O Hf O Hf Hf O O Hf O O Hf O O Hf Hf O Hf O O O Hf O Hf O O Hf O O O Nb V O O O O O V O O O V V O O O O Nb O V O O V O O", "tags": "0100100000001111101000011001101000111101010101101010101100100110000111101112121222122222222111221122211212211212121112121222111221112121111212211111111111111111111111111111", "positions_angstrom": [[1.001, 0.464, 6.352], [0.776, 9.375, 10.244], [0.733, 9.462, 5.725], [10.414, 1.648, 6.01], [2.822, 9.311, 12.064], [9.079, 9.995, 8.689], [3.467, 5.588, 7.564], [7.79, 6.24, 5.364], [2.524, 7.428, 5.739], [0.857, 7.606, 7.677], [3.625, 1.691, 6.816], [9.263, 5.832, 5.947], [7.545, 0.602, 12.602], [4.303, 9.838, 11.772], [6.409, 2.835, 12.26], [9.294, 2.503, 12.272], [7.087, 6.711, 11.971], [1.061, 4.887, 7.914], [0.581, 10.362, 12.724], [0.24, 6.236, 8.307], [2.949, 3.075, 7.302], [9.174, 3.035, 8.044], [0.988, 7.881, 6.074], [9.497, 5.196, 10.555], [2.514, 3.881, 11.317], [4.939, 6.402, 5.416], [7.831, 2.153, 5.986], [10.502, 2.494, 11.171], [10.343, 6.393, 9.846], [4.55, 7.909, 7.496], [4.971, 1.997, 10.16], [6.599, 3.22, 8.044], [0.977, 0.293, 7.958], [2.572, 4.368, 8.177], [7.774, 2.007, 11.849], [0.055, 10.449, 9.25], [0.747, 6.145, 12.526], [7.457, 8.966, 10.52], [10.41, 6.859, 5.354], [5.396, 8.696, 12.157], [3.802, 6.824, 6.531], [7.833, 2.246, 10.211], [9.294, 2.764, 6.42], [8.079, 4.814, 9.848], [5.089, 1.95, 6.148], [6.377, 7.892, 11.118], [2.8, 4.022, 9.728], [7.906, 3.385, 9.021], [10.364, 3.862, 10.32], [3.947, 0.714, 8.049], [1.502, 2.67, 11.764], [9.305, 6.053, 7.571], [10.426, 1.261, 10.167], [6.349, 5.993, 7.526], [1.908, 5.32, 11.758], [4.958, 2.284, 11.768], [7.565, 9.588, 9.02], [6.233, 4.165, 5.589], [0.968, 5.772, 14.089], [6.339, 5.727, 5.919], [6.504, 0.295, 8.794], [4.992, 0.646, 9.26], [1.24, 9.193, 11.793], [2.498, 0.951, 5.904], [7.126, 8.416, 8.001], [6.422, 2.822, 6.457], [9.533, 4.225, 5.694], [9.702, 5.655, 12.122], [5.645, 7.214, 9.83], [3.895, 3.473, 12.056], [4.443, 9.94, 10.167], [5.906, 7.376, 8.231], [9.564, 2.586, 20.372], [6.226, 2.826, 20.419], [0.582, 9.366, 15.347], [9.771, 6.659, 24.121], [8.024, 5.076, 18.689], [2.767, 7.914, 22.537], [1.108, -0.097, 17.76], [2.77, -0.061, 22.732], [4.52, 9.326, 23.021], [6.27, 7.914, 22.539], [9.711, 7.702, 20.475], [1.023, 5.51, 24.545], [4.52, 2.703, 24.492], [9.77, 5.187, 22.735], [1.02, 7.949, 24.494], [6.268, 2.663, 22.536], [8.016, 2.702, 24.491], [8.019, 7.952, 24.496], [4.521, 0.262, 24.545], [1.537, 1.452, 15.129], [4.611, 6.69, 20.555], [6.539, 3.704, 18.617], [4.52, 4.074, 23.02], [1.02, 9.324, 23.023], [11.047, 3.743, 16.063], [2.559, 2.846, 18.106], [1.02, 2.701, 24.49], [8.019, 0.262, 24.55], [2.77, 2.664, 22.536], [4.736, 1.502, 20.159], [1.029, 3.35, 20.753], [4.521, 5.512, 24.548], [6.879, 1.364, 15.748], [9.769, 7.914, 22.539], [6.272, -0.062, 22.731], [7.49, -0.136, 14.495], [4.395, 3.864, 20.868], [6.269, 5.188, 22.732], [4.056, 1.983, 15.766], [8.019, 9.324, 23.025], [10.435, 0.767, 20.014], [2.771, 6.659, 24.119], [4.504, -0.22, 19.152], [9.287, 3.422, 18.638], [6.321, 7.934, 16.759], [9.769, -0.062, 22.736], [2.548, 0.619, 19.839], [6.27, 1.409, 24.119], [3.062, 4.516, 15.631], [9.77, 1.41, 24.12], [6.269, 6.659, 24.121], [8.018, 5.513, 24.545], [7.012, 6.379, 17.572], [6.248, 7.81, 20.434], [7.725, 1.604, 19.8], [1.02, 0.262, 24.546], [2.771, 1.411, 24.119], [1.085, 9.002, 20.864], [9.386, 0.7, 14.798], [2.655, 7.256, 20.558], [8.018, 4.075, 23.02], [8.021, 3.947, 20.902], [1.021, 4.075, 23.02], [1.744, 7.1, 16.368], [4.366, 7.242, 16.825], [9.082, 0.766, 17.526], [9.797, 9.578, 17.044], [2.773, 5.189, 22.729], [7.649, 2.043, 17.652], [4.516, 7.953, 24.491], [9.769, 2.663, 22.537], [2.879, 2.673, 20.295], [11.33, 6.464, 20.583], [4.56, 0.822, 12.427], [9.604, 5.723, 17.378], [7.837, 6.868, 13.742], [2.4, 6.068, 15.059], [2.848, 8.59, 18.929], [4.718, 9.273, 20.889], [3.935, 10.22, 17.122], [5.928, 8.778, 18.632], [8.026, 8.922, 20.962], [1.089, -0.273, 19.44], [8.973, 5.65, 14.709], [6.449, 7.02, 14.848], [5.615, 9.802, 15.194], [10.974, 0.267, 14.456], [5.073, 0.666, 16.262], [0.805, 7.723, 12.291], [3.423, 6.828, 14.14], [10.06, 8.638, 18.743], [8.052, 6.541, 20.065], [2.33, 2.891, 16.302], [2.777, 6.052, 18.668], [2.927, 7.332, 17.658], [8.217, 3.695, 16.387], [8.404, 8.578, 13.689], [9.541, 4.675, 16.08], [5.844, 0.956, 17.901], [7.994, 9.037, 16.239]]}, "run_times": ["melt and quench of 2 cells with the learned potential PET-MAD, 64 runs (172 atoms): 3,737 to 7,446 s each on 4 vCPUs (AMD EPYC, Intel Xeon).", "r²SCAN relaxation, 128 runs (172 atoms): 113 to 1,363 s each on 16 vCPUs (AMD EPYC, Intel Xeon).", "HSE06 single point, 4 runs (172 atoms): 660 to 1,230 s each on 16 vCPUs (AMD EPYC, Intel Xeon)."]}